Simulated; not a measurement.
{"formula": "BaAg2Ge2", "space_group": "I4/mmm", "property": "relaxed structure and formation energy", "method": {"name": "r²SCAN", "program": "dft", "known_error": "On alloys and other crystals with few anions or none in our tests, it missed measured formation enthalpies by 0.05 eV per atom and volumes by 1.5% on average."}, "notes": ["A learned potential took the relaxation's first steps, and DFT finished it. No distortion of lower symmetry was looked for, except any that an order of spins or orbitals brings, so the crystal may be unstable against one.", "The hull is built from a list of measured and predicted phases of these elements, in the same method. Most of those were relaxed by a learned potential and then loosely by DFT, which in a few left the potential's cell as it was.", "In our tests the cohesive energies of 22 transition metals missed by 0.4 eV per atom on average, and a compound carries its elements' errors in proportion.", "The states at the Fermi level are averaged over about 0.1 eV.", "The formation energy is relative to bcc Ba, fcc Ag and diamond Ge.", "Our list of phases has no other structure of this formula, so none was compared."], "structure": {"cell": {"a": 4.63, "c": 10.727}, "sites": [["Ba", "2a", 0, 0, 0], ["Ag", "4d", 0, 0.5, 0.25], ["Ge", "4e", 0, 0, 0.3831]], "relaxed_in": "r²SCAN", "before_relaxation": {"source": "a measured one from the Crystallography Open Database", "space_group": "I4/mmm", "cell": {"a": 4.58, "c": 10.69}, "sites": [["Ba", "2a", 0, 0, 0], ["Ag", "4d", 0, 0.5, 0.25], ["Ge", "4e", 0, 0, 0.38]]}}, "values": {"formation_energy_eV_per_atom": -0.362, "energy_above_hull_meV_per_atom": 17, "cohesive_energy_eV_per_atom": 3.47, "band_gap_eV": 0.0, "states_at_fermi_level_per_eV_per_atom": 0.35, "unenhanced_sommerfeld_coefficient_mJ_per_K2_per_mol_of_atoms": 0.82, "density_g_per_cm3": 7.2, "volume_Å3_per_atom": 22.99, "magnetic_order": "none", "dimensions_of_bonding": 3, "is_polar": false, "nearest_neighbours_Å": {"Ge–Ge": 2.51, "Ag–Ge": 2.72, "Ba–Ge": 3.51}, "neighbours": {"Ba": "8 Ge at 3.51 Å and 8 Ag at 3.54 Å [2 more Ge at 4.11 Å]", "Ag": "4 Ge at 2.72 Å, 4 Ag at 3.27 Å and 4 Ba at 3.54 Å", "Ge": "1 Ge at 2.51 Å, 4 Ag at 2.72 Å and 4 Ba at 3.51 Å [1 more Ba at 4.11 Å]"}, "lowest_mixture_of_other_formulas": [{"formula": "BaGe2", "space_group": "Pnma", "share_of_atoms": 0.6, "formation_energy_eV_per_atom": -0.631, "structure_is_from": "the Materials Project"}, {"formula": "Ag", "share_of_atoms": 0.4}], "energy_above_that_mixture_meV_per_atom": 17}, "measured": ["Measured at an unlisted temperature: a = 4.580 Å and c = 10.690 Å (Zeitschrift für Naturforschung B 25, 1350, 1970; COD 7209360). The relaxed volume is 2.5% larger. In the measured cell, the relaxed fractional coordinates put every atom within 0.04 Å of its measured place.", "Measured: volume 22.42 Å³/atom (diffraction)."], "notes_on_the_results": {"notes": ["The relaxed crystal is itself among the listed phases, one from the Materials Project, and the Materials Project or the COD lists a sample in its space group.", "No lower state came from starting with parallel spins."]}, "run_times": {"relaxation_and_ground_state": ["r²SCAN single point, 5 runs (5 atoms): from 4 s (288 k-points, light settings) to 20 s (288 k-points, spin-polarised, light settings) on 4 vCPUs, summing to 58 s.", "r²SCAN relaxation (5 atoms, 400 k-points, 5 steps): 41 s on 4 vCPUs (Intel Xeon).", "r²SCAN relaxation (5 atoms, 864 k-points, 4 steps): 28 s on 16 vCPUs (AMD EPYC).", "r²SCAN single point with band energies (5 atoms, 400 k-points, bands at 172 k-points): 22 s on 4 vCPUs (AMD EPYC).", "Together these used 16 vCPU-minutes."]}}